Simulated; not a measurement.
{"formula": "Y2NiPdO6", "space_group": "P2_1/c", "property": "magnetic ground state among collinear orders", "method": {"name": "r²SCAN+U (U = 2.4 eV on Ni)", "program": "dft", "known_error": "On oxides and halides with a U in our tests, it told rightly whether a magnet has a net moment or is an antiferromagnet in 158 of 184, missed measured ordered moments by 0.3 μB on average, and gave an order to 10 of 11 that really have none. Its competing phases and elements may have used one too. Put on one zero, their energies agreed within 0.13 meV per atom in nine of ten, but about one magnetic run in fifty ended in another state."}, "notes": ["The moments are spins alone, and a site's is that within a sphere whose radius is about 0.4 of its atom's shortest bond.", "In our tests on oxides of divalent Mn or Ni, the gap in r²SCAN with a U was mostly too narrow, by up to 1.8 eV."], "caution": "Some of these results are doubtful; see the notes after them.", "values": {"magnetic_order": "antiferromagnetic", "kind_of_order_is_decided_in_this_method": true, "net_moment_μB_per_formula_unit": 0.0, "site_moments_μB": {"Ni": [1.63, -1.63]}, "list_of_orders": [{"order": "the ground state's order (spins opposed in all of the Ni–Ni pairs at 5.27 Å, half at 5.42 Å and none at 5.67 Å)", "energy_meV_per_magnetic_atom": -5.5}, {"order": "spins opposed in none of the Ni–Ni pairs at 5.27 Å, half at 5.42 Å and all at 5.67 Å", "energy_meV_per_magnetic_atom": -3.3}, {"order": "spins opposed in all of the Ni–Ni pairs at 5.27 Å, half at 5.42 Å and all at 5.67 Å", "energy_meV_per_magnetic_atom": -0.4}, {"order": "parallel spins", "energy_meV_per_magnetic_atom": 0}]}, "structure": {"cell": {"a": 5.266, "b": 5.668, "c": 9.22, "beta": 124.71}, "sites": [["Y", "4e", 0.2261, 0.0774, 0.7492], ["Ni", "2a", 0, 0, 0], ["Pd", "2d", 0.5, 0, 0.5], ["O", "4e", 0.1304, 0.1909, 0.442], ["O", "4e", 0.2568, 0.6972, 0.4399], ["O", "4e", 0.371, 0.044, 0.2512]], "relaxed_in": "r²SCAN+U (U = 2.4 eV on Ni)", "starting_structure": "a calculated one from the Alexandria database"}, "ground_state": {"method": "r²SCAN+U", "program": "dft", "energy_above_hull_meV_per_atom": 4}, "notes_on_the_results": {"notes": ["By their coarse meshes of k-points, the list's energies can be several meV off.", "Spins are opposed in all of the Ni–Ni pairs at 5.27 Å and in half at 5.42 Å. The spins form alternating (1 0 −2) layers, 4.3 Å apart.", "This is the lowest state found from nine collinear starts. The list's distances and energies, per Ni, are from rougher runs with fewer k-points, on the structure relaxed from parallel spins. With the full k-points, and relaxed only where that promised a gain, this state lies 5.4 meV per Ni below parallel spins. Relaxing this order promised next to no gain, so its structure is the one to which the parallel start relaxed. The list leaves out further states, from +0.1 up."]}}